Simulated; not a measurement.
{"formula": "GaCrAsO6", "space_group": "P4_2nm", "property": "infrared spectrum", "method": {"name": "r²SCAN+U (U = 1 eV on Cr), from the harmonic vibrations at Γ and the Born charges, with those charges from Berry phases, and with the electronic permittivity in HSE06", "program": "dft", "known_error": "In our tests of r²SCAN on 200 measured infrared and Raman lines of 41 crystals, half of the frequencies were within 1.6% and nine in ten within 7%, soft ones worst, but no intensity was compared with a measurement; none of those tests was on a magnet."}, "notes": ["In our tests HSE06's electronic permittivity was 5% below the measured one in MnO, and 7 to 25% below PBEsol+U's in four oxides.", "By symmetry, the optical modes are 3B1 + 9B2, seen in Raman spectra alone; 8A1 + 14E, seen in both Raman and infrared spectra; and 3A2, seen in neither.", "Only a few kinds of bond are examined in naming a mode's motion, so it may also stretch others.", "The lines are at their harmonic, transverse frequencies, and a negative one is imaginary. Stability away from Γ wasn't calculated. Intensities are areas, averaged over directions and for a mole of the formula as it's written. A relative one has the largest as 100, and is null where symmetry forbids the line. Brackets give the direction of the field that is absorbed. Only the main shares of the kinetic energy are given.", "The remaining notes are on the crystal's structure and ground state.", "r²SCAN+U can choose the wrong magnetic order, or give one to a crystal that really has none."], "caution": "Some of these results are doubtful; see the notes after them.", "structure": {"cell": {"a": 4.417, "c": 8.721}, "sites": [["Ga", "2a", 0, 0, 0], ["Cr", "2a", 0, 0, 0.3307], ["As", "2a", 0, 0, 0.6647], ["O", "4c", 0.1882, 0.1882, 0.5043], ["O", "4c", 0.1957, 0.1957, 0.8239], ["O", "4c", 0.206, 0.206, 0.1684]], "relaxed_in": "r²SCAN+U (U = 1 eV on Cr)", "starting_structure": "a calculated one from the Alexandria database"}, "values": {"infrared_active_lines": 22, "strongest_line_cm-1": null, "as_calculated_for_the_unstable_structure": {"strongest_line_cm-1": 475, "its_intensity_km_per_mol": 3481, "total_intensity_km_per_mol": 12307, "highest_polar_longitudinal_frequency_cm-1": 836, "lines": [{"frequency_cm-1": -110, "symmetry": "E (⊥ c)", "relative_intensity": 24, "raman_active": true, "kinetic_energy": "O 50%, As 31%, Ga 19%"}, {"frequency_cm-1": 154, "symmetry": "B1", "relative_intensity": null, "raman_active": true, "kinetic_energy": "O 100%"}, {"frequency_cm-1": 163, "symmetry": "E (⊥ c)", "relative_intensity": 5, "raman_active": true, "kinetic_energy": "Cr 41%, Ga 36%"}, {"frequency_cm-1": 185, "symmetry": "E (⊥ c)", "relative_intensity": 7, "raman_active": true, "kinetic_energy": "As 42%, Ga 37%, O 18%"}, {"frequency_cm-1": 205, "symmetry": "B2", "relative_intensity": null, "raman_active": true, "kinetic_energy": "Ga 51%, As 28%"}, {"frequency_cm-1": 240, "symmetry": "A2", "relative_intensity": null, "raman_active": false, "kinetic_energy": "O 100%"}, {"frequency_cm-1": 246, "symmetry": "E (⊥ c)", "relative_intensity": 37, "raman_active": true, "kinetic_energy": "Ga 56%, O 40%"}, {"frequency_cm-1": 293, "symmetry": "E (⊥ c)", "relative_intensity": 49, "raman_active": true, "kinetic_energy": "O 71%, Cr 23%"}, {"frequency_cm-1": 297, "symmetry": "B2", "relative_intensity": null, "raman_active": true, "kinetic_energy": "As 45%, Ga 34%, O 21%"}, {"frequency_cm-1": 311, "symmetry": "A2", "relative_intensity": null, "raman_active": false, "kinetic_energy": "O 100%"}, {"frequency_cm-1": 319, "symmetry": "A1 (∥ c)", "relative_intensity": 1, "raman_active": true, "kinetic_energy": "Ga 72%, As 19%"}, {"frequency_cm-1": 329, "symmetry": "E (⊥ c)", "relative_intensity": 19, "raman_active": true, "kinetic_energy": "Cr 58%, O 34%"}, {"frequency_cm-1": 342, "symmetry": "B2", "relative_intensity": null, "raman_active": true, "kinetic_energy": "Cr 57%, O 31%"}, {"frequency_cm-1": 346, "symmetry": "E (⊥ c)", "relative_intensity": 16, "raman_active": true, "kinetic_energy": "O 77%, As 20%"}, {"frequency_cm-1": 380, "symmetry": "E (⊥ c)", "relative_intensity": 4, "raman_active": true, "kinetic_energy": "Cr 33%, As 28%, O 24%"}, {"frequency_cm-1": 391, "symmetry": "B1", "relative_intensity": null, "raman_active": true, "kinetic_energy": "O 100%"}, {"frequency_cm-1": 405, "symmetry": "A1 (∥ c)", "relative_intensity": 5, "raman_active": true, "kinetic_energy": "As 48%, Cr 42%"}, {"frequency_cm-1": 407, "symmetry": "E (⊥ c)", "relative_intensity": 0, "raman_active": true, "kinetic_energy": "O 72%, As 20%"}, {"frequency_cm-1": 449, "symmetry": "B1", "relative_intensity": null, "raman_active": true, "kinetic_energy": "O 100%"}, {"frequency_cm-1": 473, "symmetry": "A2", "relative_intensity": null, "raman_active": false, "kinetic_energy": "O 100%"}, {"frequency_cm-1": 475, "symmetry": "A1 (∥ c)", "relative_intensity": 100, "raman_active": true, "kinetic_energy": "O 58%, Cr 34%", "motion": "stretches Cr–O"}, {"frequency_cm-1": 492, "symmetry": "E (⊥ c)", "relative_intensity": 26, "raman_active": true, "kinetic_energy": "O 97%", "motion": "stretches Cr–O"}, {"frequency_cm-1": 541, "symmetry": "E (⊥ c)", "relative_intensity": 0, "raman_active": true, "kinetic_energy": "O 98%"}, {"frequency_cm-1": 555, "symmetry": "E (⊥ c)", "relative_intensity": 6, "raman_active": true, "kinetic_energy": "O 96%"}, {"frequency_cm-1": 569, "symmetry": "B2", "relative_intensity": null, "raman_active": true, "kinetic_energy": "O 96%", "motion": "stretches As–O"}, {"frequency_cm-1": 581, "symmetry": "E (⊥ c)", "relative_intensity": 6, "raman_active": true, "kinetic_energy": "O 95%", "motion": "stretches As–O"}, {"frequency_cm-1": 596, "symmetry": "A1 (∥ c)", "relative_intensity": 0, "raman_active": true, "kinetic_energy": "O 98%", "motion": "stretches As–O"}, {"frequency_cm-1": 609, "symmetry": "A1 (∥ c)", "relative_intensity": 0, "raman_active": true, "kinetic_energy": "O 99%"}, {"frequency_cm-1": 624, "symmetry": "B2", "relative_intensity": null, "raman_active": true, "kinetic_energy": "O 95%"}, {"frequency_cm-1": 645, "symmetry": "A1 (∥ c)", "relative_intensity": 0, "raman_active": true, "kinetic_energy": "O 100%", "motion": "stretches Cr–O"}, {"frequency_cm-1": 650, "symmetry": "E (⊥ c)", "relative_intensity": 48, "raman_active": true, "kinetic_energy": "O 87%"}, {"frequency_cm-1": 663, "symmetry": "B2", "relative_intensity": null, "raman_active": true, "kinetic_energy": "O 81%", "motion": "stretches Cr–O and As–O"}, {"frequency_cm-1": 702, "symmetry": "B2", "relative_intensity": null, "raman_active": true, "kinetic_energy": "O 87%", "motion": "stretches Cr–O"}, {"frequency_cm-1": 742, "symmetry": "B2", "relative_intensity": null, "raman_active": true, "kinetic_energy": "O 83%", "motion": "stretches Cr–O and As–O"}, {"frequency_cm-1": 772, "symmetry": "A1 (∥ c)", "relative_intensity": 0, "raman_active": true, "kinetic_energy": "O 100%", "motion": "stretches Cr–O and As–O"}, {"frequency_cm-1": 784, "symmetry": "A1 (∥ c)", "relative_intensity": 0, "raman_active": true, "kinetic_energy": "O 99%"}, {"frequency_cm-1": 818, "symmetry": "B2", "relative_intensity": null, "raman_active": true, "kinetic_energy": "O 100%"}]}}, "ground_state": {"method": "r²SCAN+U", "program": "dft", "energy_above_hull_meV_per_atom": 36, "magnetic_order": "ferromagnetic"}, "notes_on_the_results": {"notes": ["No line or strength counts as a value, since the structure is unstable.", "The Born charges, as means over directions and each element's atoms, are 3.42 for Ga, 5.37 for Cr, 6.17 for As and −2.49 for O. A line's dipole needn't follow from the mean Born charges, since their principal values run from 3.91 to 6.56 for Cr and from −4.67 to −1.25 for O.", "An imaginary frequency means that in r²SCAN+U the crystal would distort along that vibration. Moving the atoms along the vibration at 110i cm⁻¹ would lower the space group to Cm or Pc, or further, depending on how its components are combined.", "The remaining notes are on the crystal's structure and ground state.", "In our tests on oxides of tetravalent or pentavalent Cr, so narrow a gap in r²SCAN with a U was typically a quarter of HSE06's. So it may be several times too narrow, though the only one that we could set against measurement was too wide."]}, "run_times": {"this_property": ["r²SCAN+U finite-difference Γ-point phonons with their ground state (18 atoms, 216 k-points, spin-polarised): 6.4 min on 16 vCPUs (AMD EPYC).", "r²SCAN+U single point with Berry-phase polarisation, 22 runs (18 atoms, 405 k-points, spin-polarised): 17 to 90 s each on 16 vCPUs (AMD EPYC), summing to 18 min.", "HSE06 single point (18 atoms, 75 k-points, spin-polarised): 2.1 min on 16 vCPUs (AMD EPYC).", "HSE06 DFPT permittivity and Born charges with their ground state (18 atoms, 75 k-points, further k-points of its own for the field's response, spin-polarised): 3.8 min on 32 vCPUs (AMD EPYC).", "Together these used 9.1 vCPU-hours."]}}